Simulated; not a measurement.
{"formula": "ZrC", "space_group": "Fm-3m", "property": "sound speeds, the Debye temperature, and rough estimates of the thermal conductivity", "method": {"name": "Christoffel's equation for sound, starting from the crystal as relaxed in r²SCAN+D4", "program": "dft", "run_in": "r²SCAN+D4", "by_quantity": ["Debye temperature, longitudinal speed of sound, transverse speed of sound: r²SCAN+D4, from the elastic constants"], "in_general": "The elastic constants, from strained cells in the ground state's own method, give the speeds and the Debye temperature. Cahill's model gives the conductivity of a glass, and Slack's formula a rough one for the crystal, with no scattering calculated and the anharmonicity guessed from Poisson's ratio. In our test on 51 measured crystals, with r²SCAN's elastic constants, Slack's was typically off by a factor of 2.6, either way. The ground state's own program gives the stresses. Our own scripts fit the elastic constants to them, and apply the published formulas."}, "structure": {"cell": {"a": 4.704}, "sites": [["Zr", "4a", 0, 0, 0], ["C", "4b", 0.5, 0.5, 0.5]], "relaxed_in": "r²SCAN+D4", "starting_structure": "a measured one from the Crystallography Open Database"}, "values": {"longitudinal_sound_speed_of_a_polycrystal_in_km/s": 8.4, "shear_sound_speed_of_a_polycrystal_in_km/s": 5.14, "Debye_mean_of_the_sound_speeds_in_km/s": 5.67, "highest_sound_speed_in_any_direction_in_km/s": 8.54, "lowest_sound_speed_in_any_direction_in_km/s": 5.03, "acoustic_impedance_of_a_polycrystal_in_MRayl": 55.3, "Debye_temperature_from_the_elastic_constants_in_K": 718, "least_lattice_thermal_conductivity_at_300_K_by_Cahill's_model_in_W/(m_K)": 1.4, "lattice_thermal_conductivity_at_300_K_by_Slack's_formula_in_W/(m_K)": null}, "notes_on_the_results": {"notes": ["Sound, from the elastic constants by the DFT code's r²SCAN+D4: in a polycrystal 8.40 km/s lengthwise and 5.14 in shear, from a bulk modulus of 233 GPa, a shear modulus of 174 GPa and a density of 6.59 g/cm³. Its acoustic impedance is 55.3 MRayl.", "The three waves' speeds in km/s are 8.54, 5.03 and 5.03 along a. Over all directions they range from 5.03 to 8.54.", "Debye temperature: 718 K, from a mean speed of 5.67 km/s, which is over the single crystal's directions and weights the slowest waves most.", "Cahill's model gives 1.40 W/(m K) at 300 K for the conductivity that its lattice would have as a glass, which is roughly the least that it could have.", "In r²SCAN+D4 it is a metal, whose electrons carry and scatter heat, so Slack's estimate is left out.", "A scan of these strained cells with the program dftd4 found no sharp step in D4."]}, "run_times": {"this_calculation": ["r²SCAN+D4 relaxation in a fixed cell for the elastic constants, 2 runs (2 atoms, 25×25×25 k-mesh, 1 step): 6 to 10 s each on 16 vCPUs (Intel Xeon).", "r²SCAN+D4 relaxation in a fixed cell for the elastic constants (2 atoms, 25×25×25 k-mesh, 1 step): 6 s on 4 vCPUs (AMD EPYC).", "dftd4, D4 dispersion coefficients under strain (2 atoms): 1 s on 4 vCPUs (AMD EPYC).", "Together these used 4.7 vCPU-minutes."]}}